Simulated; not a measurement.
{"formula": "PbEu2S3", "space_group": "P-3m1", "property": "band gap", "method": {"name": "HSE06, without phonons or spin–orbit coupling", "program": "our DFT code", "known_error": "In our tests on three rock-salt chalcogenides of divalent europium, HSE06's gap was 1 to 1.5 eV narrower than the measured one, and we have no test on its other compounds."}, "notes": ["The least direct gap is taken within one spin.", "With divalent europium this gap depends on the code: VASP's is usually about 0.3 eV narrower than our DFT code's.", "Spin–orbit coupling, which is left out, may narrow or close this gap.", "In our tests on 186 insulators with lead, it took 0.3 eV off the gap in the median, and up to 1.4.", "HSE06 with spin–orbit coupling isn't set up here for magnets.", "The remaining notes are on the crystal's structure and ground state.", "r²SCAN can make the volume of a compound of divalent Eu 5% too small."], "caution": "The crystal's structure or ground state is in some doubt; see the notes after the results.", "structure": {"cell": {"a": 4.159, "c": 10.251}, "sites": [["Pb", "1a", 0, 0, 0], ["Eu", "2d", "1/3", "2/3", 0.3357], ["S", "1b", 0, 0, 0.5], ["S", "2d", "1/3", "2/3", 0.8254]], "relaxed_in": "r²SCAN+rVV10", "starting_structure": "a calculated one from the Open Quantum Materials Database"}, "values": {"band_gap_eV": 1.24, "gap_type": "indirect", "valence_top_at": "A", "conduction_bottom_at": "M", "least_direct_gap_eV": 1.47, "least_direct_gap_at": "A", "band_gap_with_spin_orbit_eV": null}, "ground_state": {"method": "r²SCAN+rVV10", "program": "our DFT code", "energy_above_hull_meV_per_atom": 18, "band_gap_eV": 0.0, "band_gap_with_spin_orbit_eV": 0.0, "magnetic_order": "ferromagnetic", "kind_of_order_is_decided_in_this_method": false}, "notes_on_the_results": {"notes": ["Both edges belong to the majority spin.", "The structure was relaxed as a metal's, since r²SCAN+rVV10 leaves it no gap.", "The remaining notes are on the crystal's structure and ground state.", "The magnetic order is undecided, since the lowest states are too close to rank with confidence.", "r²SCAN puts europium's filled 4f states too high, which often closes a gap, and then makes its magnetic order unreliable. In that functional the crystal's electrons nearly fill whole bands, so the real one may well be a semiconductor.", "Spin–orbit coupling takes the ground state's density of states at the Fermi level from 0.10 to 0.43 per eV per atom.", "r²SCAN+rVV10 can choose the wrong magnetic order in a metal."]}, "run_times": {"this_property": ["Our DFT code, HSE06 single point with band energies (6 atoms, 144 k-points, bands at 6 k-points, spin-polarised): 75 s on 16 vCPUs (Intel Xeon)."]}}